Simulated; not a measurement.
{"formula": "C18H32N8O6PtS4", "space_group": "P-1", "property": "orbital make-up of the electronic states", "method": {"name": "r²SCAN+rVV10, with Löwdin's projections of the states", "program": "our DFT code", "known_error": "In our tests on 61 crystals, our DFT code and VASP agreed within 0.05 eV on a centre and 1 point on a share nine times in ten, but another choice of orbitals often changes a share by 10 to 60% of itself, and typically moves a centre by 0.1 eV, or by 0.3 for an early metal's d and 0.7 for a metal's p."}, "notes": ["Our DFT code projects the states on free atoms' orbitals, made orthogonal by Löwdin's method, and our own script averages over energy, so counts and shares are approximate.", "A shell's centre is the mean energy of the middle 80% of its filled states, over all its element's atoms, and its marks are the means around their 10% and 90% points. Its count includes its share of the bonds, so a formally empty shell has one too.", "What a shell has below the lowest energy that is counted, as in the 2s bands of N, O and F, is left out, so its count can be short.", "Energies are from the valence-band top, and states are counted down to −12 eV. A shell may have gaps between its marks, so its centre is a mean and needn't be a level. Weight in a distant band can pull a mark far out, and the centre too.", "The shares of the highest filled and the lowest empty state are means over any states that are degenerate with them. Those within 0.3 eV can differ, since a flatter band nearby can outweigh that state.", "The rest of the states lies in shells that aren't named, such as most elements' outer s, or in no orbital, as between the atoms. Most metals' empty p shells aren't projected on, so their neighbours' counts and shares take in part of that weight.", "These states are calculated without spin–orbit coupling, which would split Pt 5d."], "caution": "The crystal's structure or ground state is in some doubt; see the notes after the results.", "structure": {"cell": {"a": 8.609, "b": 9.301, "c": 9.563, "alpha": 90.3, "beta": 114.79, "gamma": 104.37}, "sites": [["N", "2i", 0.0994, 0.3721, 0.1016], ["N", "2i", 0.1183, 0.1503, 0.371], ["N", "2i", 0.2551, 0.4777, 0.9661], ["N", "2i", 0.4219, 0.1944, 0.4993], ["H", "2i", -0.0054, 0.2913, 0.1003], ["H", "2i", 0.0054, 0.1207, 0.2705], ["H", "2i", 0.03, 0.7701, 0.5428], ["H", "2i", 0.142, 0.1661, 0.5996], ["H", "2i", 0.1102, 0.477, 0.2963], ["H", "2i", 0.1771, 0.6029, 0.1809], ["H", "2i", 0.1972, 0.3393, 0.5299], ["H", "2i", 0.1983, 0.4881, 0.7305], ["H", "2i", 0.289, 0.5794, 0.0291], ["H", "2i", 0.3222, 0.5003, 0.2966], ["H", "2i", 0.3486, 0.3813, 0.829], ["H", "2i", 0.3137, 0.7958, 0.3692], ["H", "2i", 0.3551, 0.7107, 0.5433], ["H", "2i", 0.4129, 0.197, 0.6024], ["H", "2i", 0.4185, 0.58, 0.8666], ["H", "2i", 0.4103, 0.9073, 0.5512], ["Pt", "1a", 0, 0, 0], ["C", "2i", 0.1071, 0.2259, 0.4981], ["C", "2i", 0.146, 0.3603, 0.987], ["C", "2i", 0.1823, 0.4954, 0.2249], ["C", "2i", 0.271, 0.1479, 0.3688], ["C", "2i", 0.3075, 0.4809, 0.8405], ["C", "2i", 0.3385, 0.8757, 0.9225], ["C", "2i", 0.378, -0.0001, 0.8362], ["C", "2i", 0.4051, 0.8049, 0.4912], ["C", "2i", 0.4645, 0.8715, 0.0831], ["O", "2i", 0.1974, 0.7741, 0.8571], ["O", "2i", 0.2782, -0.0037, 0.6978], ["O", "2i", 0.4388, 0.7609, 0.1516], ["S", "2i", 0.0613, 0.1955, 0.8623], ["S", "2i", 0.2842, 0.0932, 0.202]], "relaxed_in": "r²SCAN+rVV10", "starting_structure": "a measured one from the Crystallography Open Database"}, "values": {"filled_shells": {"N 2p": {"electrons_per_atom": 3.5, "centre_eV": -5.65, "lower_mark_eV": -9.9, "upper_mark_eV": -1.0}, "H 1s": {"electrons_per_atom": 0.6, "centre_eV": -5.93, "lower_mark_eV": -9.7, "upper_mark_eV": -3.1}, "Pt 5d": {"electrons_per_atom": 8.8, "centre_eV": -2.23, "lower_mark_eV": -5.1, "upper_mark_eV": -0.4}, "C 2p": {"electrons_per_atom": 2.5, "centre_eV": -5.88, "lower_mark_eV": -9.0, "upper_mark_eV": -3.2}, "O 2p": {"electrons_per_atom": 4.6, "centre_eV": -3.83, "lower_mark_eV": -7.2, "upper_mark_eV": -0.7}, "S 3p": {"electrons_per_atom": 4.3, "centre_eV": -2.6, "lower_mark_eV": -6.3, "upper_mark_eV": -0.3}}, "shares_within_0.3_eV_of_the_valence_band_top_percent": {"O 2p": 31, "S 3p": 29, "Pt 5d": 14, "C 2p": 14, "N 2p": 8, "H 1s": 1, "the rest": 3}, "shares_within_0.3_eV_of_the_conduction_band_bottom_percent": {"C 2p": 49, "O 2p": 46, "N 2p": 1, "H 1s": 1, "S 3p": 1, "the rest": 3}, "shares_of_the_highest_filled_state_percent": {"O 2p": 53, "C 2p": 25, "S 3p": 9, "Pt 5d": 5, "N 2p": 3, "H 1s": 1, "the rest": 4}, "shares_of_the_lowest_empty_state_percent": {"C 2p": 49, "O 2p": 46, "H 1s": 1, "N 2p": 1, "the rest": 3}}, "ground_state": {"method": "r²SCAN+rVV10", "program": "our DFT code", "energy_above_hull_meV_per_atom": 190, "magnetic_order": "none"}, "notes_on_the_results": {"notes": ["The remaining notes are on the crystal's structure and ground state.", "In our tests on crystals of molecules, so narrow a gap in r²SCAN+rVV10 was typically 25 to 40% narrower than HSE06's."]}, "run_times": {"this_property": ["Our DFT code, r²SCAN+rVV10 single point with density of states (69 atoms, 36 k-points, 392-point k-mesh for the density of states): 5.3 min on 16 vCPUs (Intel Xeon)."]}}